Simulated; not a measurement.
{"formula": "Cs2AgYbBr6", "space_group": "Fm-3m", "property": "magnetic ground state among collinear orders", "method": {"name": "r²SCAN+rVV10", "program": "dft", "known_error": "On compounds of Ce, Yb and the actinides in our tests, it told rightly whether a magnet has a net moment or is an antiferromagnet in 29 of 41, and gave moments to 30 of 43 that have no magnetic order. Its competing phases and elements may have used any of our builds. Put on one zero, their energies agreed within 0.13 meV per atom in nine of ten, but about one magnetic run in fifty ended in another state."}, "notes": ["The moments are spins alone, and a site's is that within a sphere whose radius is about 0.4 of its atom's shortest bond.", "The values with spin–orbit coupling rest on a further run, with no atom moved and the spins started along c. All the others leave it out.", "r²SCAN binds trivalent Yb too weakly, by about 0.6 eV for each Yb atom beyond its usual error, and divalent YbCl₂ by 0.4, in our tests against measurement. It also puts Yb's filled 4f levels too high, which narrows the gap of a compound of divalent Yb or closes it.", "r²SCAN+rVV10 can give a metal moments that are too large, or that the real one lacks, and can choose the wrong order."], "caution": "Some of these results are doubtful; see the notes after them.", "values": {"magnetic_order": "antiferromagnetic", "kind_of_order_is_decided_in_this_method": true, "net_moment_μB_per_formula_unit": 0.0, "site_moments_μB": {"Yb": [0.72, -0.72]}, "with_spin_orbit": {"sizes_of_spin_moments_μB": {"Yb": 0.64}}, "without_it_on_the_same_k_points": {"sizes_of_spin_moments_μB": {"Yb": 0.72}}, "list_of_orders": [{"order": "the ground state's order (spins opposed in all of the Yb–Yb pairs at 7.81 Å)", "energy_meV_per_magnetic_atom": -5.8}, {"order": "spins opposed in 1/3 of the Yb–Yb pairs at 7.81 Å", "energy_meV_per_magnetic_atom": -4.7}, {"order": "parallel spins", "energy_meV_per_magnetic_atom": 0}]}, "structure": {"cell": {"a": 11.072}, "sites": [["Cs", "8c", 0.25, 0.25, 0.25], ["Ag", "4a", 0, 0, 0], ["Yb", "4b", 0.5, 0.5, 0.5], ["Br", "24e", 0.2518, 0, 0]], "relaxed_in": "r²SCAN+rVV10", "starting_structure": "a guess, made by putting other elements into another crystal's structure, and relaxing or resizing it with learned potentials"}, "ground_state": {"method": "r²SCAN+rVV10", "program": "dft", "energy_above_hull_meV_per_atom": 0}, "notes_on_the_results": {"notes": ["By their coarse meshes of k-points, the list's energies can be several meV off.", "Spins are opposed in half of the Yb–Yb pairs at 7.83 Å and in all at 11.07 Å. The spins form alternating (111) layers, 6.4 Å apart.", "This is the lowest state found from 11 collinear starts. The list's distances and energies, per Yb, are from rougher runs with fewer k-points, on one structure close to the final one. With the two compared states relaxed and with the full k-points, this state lies 6.5 meV per Yb below parallel spins.", "The starting structure's symmetry leaves electrons in a partly filled degenerate level, so strains that split it were tried too, and led to this state. Parallel spins weren't found with the same distortion, so the small difference between the two may hold more than a coupling of the spins.", "Spin–orbit coupling, which the search of orders leaves out, splits an f shell's levels by itself, so the real crystal may gain nothing by distorting.", "A distortion to a lower symmetry strains the crystal by up to 0.5% and shifts atoms by up to 0.02 Å, which is averaged out in the structure that is given.", "With an open 4f shell on Yb, the crystal may really have a gap: in our tests r²SCAN left none in NaYbS₂, to which HSE06 gave 2.2 eV."]}}